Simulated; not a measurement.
{"material": "In₀.₁₂₅Ga₀.₈₇₅N/In₀.₂₅Ga₀.₇₅N on In₀.₃₁₂₅Al₀.₆₈₇₅N(0001)", "family": "junctions of wurtzite nitrides and oxides", "design": {"substrate": "In0.3125Al0.6875N", "face": "0001", "first": "In0.125Ga0.875N", "second": "In0.25Ga0.75N"}, "junction": "In₀.₁₂₅Ga₀.₈₇₅N/In₀.₂₅Ga₀.₇₅N on In₀.₃₁₂₅Al₀.₆₈₇₅N(0001)", "substrate": "In0.3125Al0.6875N", "face": "0001", "method": "VASP. Each layer is strained to the substrate's lattice and relaxed in r²SCAN+rVV10. Its band edges are HSE06's, plus the shift that spin–orbit coupling gives the valence edge in r²SCAN. A superlattice of the two, relaxed in r²SCAN, lines them up. An alloy's conduction edge is the centre of its lowest unfolded valley.", "check_against_measurements": {"summary": "Against ten measured wurtzite junctions, all with GaN or ZnO as one side, changes in the barrier for holes were worse than predicting none. That comes from ScAlN on GaN, which missed a second-hand value (Jin et al., 2020, as quoted by Lonergan et al., 2026) by 0.79 eV. Our DFT code gives the same barrier within 0.01, and the cause is unchecked. Scandium was left out of these rules after that was seen. The other nine missed by 0.07 on average, where their measured barriers average only 0.11 and none is over 0.25, so they miss the bar too. Of four barriers for electrons, two came out at about half the measured value, and one at over twice it. Larger barriers are unchecked, and the gaps weren't scored.", "properties": {"barrier for electrons": {"bar": "missed, with only four measured junctions against the six needed, which were 0.18 eV off on barriers that average 0.33", "least_change_taken_as_resolved": "0.35 eV"}, "barrier for holes": {"bar": "missed, with an error in a change of 0.25 eV, or 0.09 without one junction with scandium, where predicting no change has 0.17 and the bar is half of that", "least_change_taken_as_resolved": "0.35 eV"}}, "failed": {"barrier for holes, counting one junction with scandium, which was then left out of the family": "an error in a change of 0.25 eV, against a bar of 0.09 and 0.17 for predicting no change"}}, "limits": "The atoms are at rest and the interfaces abrupt. Each layer is taken as coherent and uniform, whether or not it could be grown so. This method's gaps are mostly too small, by up to about 0.3 eV in cubic III–V compounds, 0.5 in cubic II–VI ones and 0.9 in ZnO, so it can close a narrow gap that is really open. On this polar face the layers' polarisation gives them fields. The barriers are the steps at the interfaces, without those. An alloy's small cell can split its top valence bands without any strain, which lifts its valence edge. The small cell also mixes the valleys, so the conduction edge can lie 0.3 eV above the cell's lowest level, and is then uncertain by about 0.1. The line-up is the mean over two cuts of the alloy's cell, of which the first is shown.", "definition": "A barrier is the step in energy that a carrier meets in passing from the first layer into the second, as the mean of the superlattice's two interfaces. For electrons it is the second layer's conduction edge less the first's, and for holes the first layer's valence edge less the second's.", "barriers_eV": {"HSE06": {"electrons": -0.273, "holes": -0.107}, "HSE06 with spin–orbit coupling": {"electrons": -0.273, "holes": -0.108}}, "alignment_as_calculated": "of type I, with both carriers in the second layer, though its smaller barrier is near enough to zero for the method's error to change the type", "fields_along_0001_in_the_superlattices_layers_MV_per_cm": [1.3, -1.2], "first_layer": {"material": "In0.125Ga0.875N", "cell": "one special quasirandom structure of 32 atoms", "unstrained_a_by_Vegards_law_A": 3.227, "mean_strain_in_plane_percent": 0.4, "strain_along_growth_axis_percent": -0.17, "mean_tensile_stress_in_plane_GPa": 1.6, "mean_bond_lengths_A": {"Ga–N": 1.961, "In–N": 2.106}, "band_gap_eV": {"HSE06": 2.663, "HSE06 with spin–orbit coupling": 2.667}, "HSE06_valleys_above_conduction_edge_eV": {"Γ": [0.0], "U": [2.47, 2.45, 2.47], "M": [3.41, 3.4, 3.41], "K": [3.55]}, "r2SCAN_splitting_of_top_two_valence_bands_by_strain_and_the_cells_low_symmetry_eV": 0.02, "structure_before_relaxing": {"cell_A": [[6.48, 0.0, 0.0], [-3.24, 5.612, 0.0], [0.0, 0.0, 10.471]], "symbols": ["In", "N", "Ga", "N", "Ga", "N", "Ga", "N", "Ga", "N", "In", "N", "Ga", "N", "Ga", "N", "Ga", "N", "Ga", "N", "Ga", "N", "Ga", "N", "Ga", "N", "Ga", "N", "Ga", "N", "Ga", "N"], "positions_A": [[0.0, 1.871, 1.309], [0.0, 1.871, 3.272], [1.62, 0.935, 3.927], [1.62, 0.935, 0.654], [0.0, 1.871, 6.544], [0.0, 1.871, 8.507], [1.62, 0.935, 9.162], [1.62, 0.935, 5.89], [-1.62, 4.677, 1.309], [-1.62, 4.677, 3.272], [0.0, 3.741, 3.927], [0.0, 3.741, 0.654], [-1.62, 4.677, 6.544], [-1.62, 4.677, 8.507], [0.0, 3.741, 9.162], [0.0, 3.741, 5.89], [3.24, 1.871, 1.309], [3.24, 1.871, 3.272], [4.86, 0.935, 3.927], [4.86, 0.935, 0.654], [3.24, 1.871, 6.544], [3.24, 1.871, 8.507], [4.86, 0.935, 9.162], [4.86, 0.935, 5.89], [1.62, 4.677, 1.309], [1.62, 4.677, 3.272], [3.24, 3.741, 3.927], [3.24, 3.741, 0.654], [1.62, 4.677, 6.544], [1.62, 4.677, 8.507], [3.24, 3.741, 9.162], [3.24, 3.741, 5.89]]}, "structure_after_relaxing": {"cell_A": [[6.48, 0.0, 0.0], [-3.24, 5.612, 0.0], [0.0, 0.0, 10.478]], "symbols": ["In", "N", "Ga", "N", "Ga", "N", "Ga", "N", "Ga", "N", "In", "N", "Ga", "N", "Ga", "N", "Ga", "N", "Ga", "N", "Ga", "N", "Ga", "N", "Ga", "N", "Ga", "N", "Ga", "N", "Ga", "N"], "positions_A": [[-0.0, 1.856, 1.277], [-0.0, 1.765, 3.392], [1.624, 0.923, 3.955], [1.728, 0.887, 0.588], [0.0, 1.849, 6.583], [0.0, 1.86, 8.553], [1.643, 0.929, 9.132], [1.625, 0.924, 5.926], [-1.626, 4.691, 1.258], [-1.715, 4.74, 3.214], [0.0, 3.774, 3.967], [0.0, 3.854, 0.608], [-1.64, 4.676, 6.584], [-1.638, 4.674, 8.53], [-0.0, 3.759, 9.129], [-0.0, 3.741, 6.089], [3.24, 1.859, 1.297], [3.24, 1.868, 3.287], [4.856, 0.923, 3.955], [4.752, 0.887, 0.588], [3.24, 1.876, 6.534], [3.24, 1.881, 8.489], [4.837, 0.929, 9.132], [4.855, 0.924, 5.926], [1.626, 4.691, 1.258], [1.715, 4.74, 3.214], [3.24, 3.756, 3.9], [3.24, 3.729, 0.65], [1.64, 4.676, 6.584], [1.638, 4.674, 8.53], [3.24, 3.732, 9.165], [3.24, 3.743, 5.883]]}}, "second_layer": {"material": "In0.25Ga0.75N", "cell": "one special quasirandom structure of 32 atoms", "unstrained_a_by_Vegards_law_A": 3.272, "mean_strain_in_plane_percent": -0.98, "strain_along_growth_axis_percent": 0.72, "mean_tensile_stress_in_plane_GPa": -3.8, "mean_bond_lengths_A": {"Ga–N": 1.957, "In–N": 2.105}, "band_gap_eV": {"HSE06": 2.283, "HSE06 with spin–orbit coupling": 2.285}, "HSE06_valleys_above_conduction_edge_eV": {"Γ": [0.0], "U": [2.56, 2.57, 2.6], "K": [3.6], "M": [3.7, 3.72, 3.7]}, "r2SCAN_splitting_of_top_two_valence_bands_by_strain_and_the_cells_low_symmetry_eV": 0.055, "structure_before_relaxing": {"cell_A": [[6.48, 0.0, 0.0], [-3.24, 5.612, 0.0], [0.0, 0.0, 10.691]], "symbols": ["In", "N", "Ga", "N", "Ga", "N", "Ga", "N", "Ga", "N", "In", "N", "Ga", "N", "Ga", "N", "Ga", "N", "Ga", "N", "In", "N", "Ga", "N", "Ga", "N", "Ga", "N", "In", "N", "Ga", "N"], "positions_A": [[0.0, 1.871, 1.336], [0.0, 1.871, 3.341], [1.62, 0.935, 4.009], [1.62, 0.935, 0.668], [0.0, 1.871, 6.682], [0.0, 1.871, 8.686], [1.62, 0.935, 9.354], [1.62, 0.935, 6.014], [-1.62, 4.677, 1.336], [-1.62, 4.677, 3.341], [0.0, 3.741, 4.009], [0.0, 3.741, 0.668], [-1.62, 4.677, 6.682], [-1.62, 4.677, 8.686], [0.0, 3.741, 9.354], [0.0, 3.741, 6.014], [3.24, 1.871, 1.336], [3.24, 1.871, 3.341], [4.86, 0.935, 4.009], [4.86, 0.935, 0.668], [3.24, 1.871, 6.682], [3.24, 1.871, 8.686], [4.86, 0.935, 9.354], [4.86, 0.935, 6.014], [1.62, 4.677, 1.336], [1.62, 4.677, 3.341], [3.24, 3.741, 4.009], [3.24, 3.741, 0.668], [1.62, 4.677, 6.682], [1.62, 4.677, 8.686], [3.24, 3.741, 9.354], [3.24, 3.741, 6.014]]}, "structure_after_relaxing": {"cell_A": [[6.48, 0.0, 0.0], [-3.24, 5.612, 0.0], [0.0, 0.0, 10.705]], "symbols": ["In", "N", "Ga", "N", "Ga", "N", "Ga", "N", "Ga", "N", "In", "N", "Ga", "N", "Ga", "N", "Ga", "N", "Ga", "N", "In", "N", "Ga", "N", "Ga", "N", "Ga", "N", "In", "N", "Ga", "N"], "positions_A": [[0.012, 1.866, 1.32], [0.014, 1.779, 3.418], [1.608, 0.913, 4.016], [1.719, 0.88, 0.599], [-0.006, 1.841, 6.717], [-0.01, 1.852, 8.727], [1.624, 0.918, 9.368], [1.532, 0.871, 5.992], [-1.621, 4.694, 1.299], [-1.698, 4.745, 3.241], [-0.014, 3.768, 4.055], [-0.012, 3.851, 0.616], [-1.646, 4.676, 6.718], [-1.65, 4.67, 8.704], [-0.023, 3.746, 9.365], [-0.088, 3.689, 6.177], [3.231, 1.852, 1.335], [3.23, 1.861, 3.334], [4.873, 0.931, 3.973], [4.761, 0.893, 0.646], [3.248, 1.886, 6.688], [3.24, 1.882, 8.825], [4.844, 0.933, 9.422], [4.958, 0.983, 5.91], [1.613, 4.687, 1.295], [1.699, 4.731, 3.258], [3.254, 3.765, 3.912], [3.243, 3.732, 0.707], [1.668, 4.683, 6.75], [1.633, 4.67, 8.874], [3.249, 3.736, 9.456], [3.352, 3.806, 5.857]]}}, "superlattice_before_relaxing": {"cell_A": [[6.48, 0.0, 0.0], [-3.24, 5.612, 0.0], [0.0, 0.0, 31.775]], "symbols": ["In", "N", "Ga", "N", "Ga", "N", "Ga", "N", "Ga", "N", "In", "N", "Ga", "N", "Ga", "N", "Ga", "N", "Ga", "N", "Ga", "N", "Ga", "N", "Ga", "N", "Ga", "N", "Ga", "N", "Ga", "N", "In", "N", "Ga", "N", "Ga", "N", "In", "N", "Ga", "N", "Ga", "N", "Ga", "N", "Ga", "N", "In", "N", "Ga", "N", "Ga", "N", "Ga", "N", "Ga", "N", "In", "N", "Ga", "N", "Ga", "N", "Ga", "N", "Ga", "N", "In", "N", "Ga", "N", "Ga", "N", "Ga", "N", "In", "N", "Ga", "N", "In", "N", "Ga", "N", "Ga", "N", "In", "N", "Ga", "N", "Ga", "N", "Ga", "N", "Ga", "N"], "positions_A": [[0.0, 1.856, 1.277], [-0.0, 1.765, 3.392], [1.624, 0.923, 3.955], [1.728, 0.887, 0.588], [0.0, 1.849, 6.583], [0.0, 1.86, 8.553], [1.643, 0.929, 9.132], [1.625, 0.924, 5.926], [-1.626, 4.691, 1.258], [-1.715, 4.74, 3.214], [0.0, 3.774, 3.967], [0.0, 3.854, 0.608], [-1.64, 4.676, 6.584], [-1.638, 4.674, 8.53], [-0.0, 3.759, 9.129], [-0.0, 3.741, 6.089], [3.24, 1.859, 1.297], [3.24, 1.868, 3.287], [4.856, 0.923, 3.955], [4.752, 0.887, 0.588], [3.24, 1.876, 6.534], [3.24, 1.881, 8.489], [4.837, 0.929, 9.132], [4.855, 0.924, 5.926], [1.626, 4.691, 1.258], [1.715, 4.74, 3.214], [3.24, 3.756, 3.9], [3.24, 3.729, 0.65], [1.64, 4.676, 6.584], [1.638, 4.674, 8.53], [3.24, 3.732, 9.165], [3.24, 3.743, 5.883], [0.0, 1.856, 11.756], [-0.0, 1.765, 13.87], [1.624, 0.923, 14.434], [1.728, 0.887, 11.066], [-1.626, 4.691, 11.737], [-1.715, 4.74, 13.692], [0.0, 3.774, 14.446], [0.0, 3.854, 11.086], [3.24, 1.859, 11.776], [3.24, 1.868, 13.766], [4.856, 0.923, 14.434], [4.752, 0.887, 11.066], [1.626, 4.691, 11.737], [1.715, 4.74, 13.692], [3.24, 3.756, 14.378], [3.24, 3.729, 11.128], [0.012, 1.866, 17.038], [0.014, 1.779, 19.136], [1.608, 0.913, 19.733], [1.719, 0.88, 16.317], [-0.006, 1.841, 22.435], [-0.01, 1.852, 24.445], [1.624, 0.918, 25.086], [1.532, 0.871, 21.71], [-1.621, 4.694, 17.016], [-1.698, 4.745, 18.958], [-0.014, 3.768, 19.773], [-0.012, 3.851, 16.334], [-1.646, 4.676, 22.436], [-1.65, 4.67, 24.422], [-0.023, 3.746, 25.082], [-0.088, 3.689, 21.895], [3.231, 1.852, 17.053], [3.23, 1.861, 19.051], [4.873, 0.931, 19.691], [4.761, 0.893, 16.364], [3.248, 1.886, 22.406], [3.24, 1.882, 24.543], [4.844, 0.933, 25.139], [4.958, 0.983, 21.628], [1.613, 4.687, 17.013], [1.699, 4.731, 18.976], [3.254, 3.765, 19.63], [3.243, 3.732, 16.425], [1.668, 4.683, 22.468], [1.633, 4.67, 24.591], [3.249, 3.736, 25.174], [3.352, 3.806, 21.575], [0.012, 1.866, 27.743], [0.014, 1.779, 29.841], [1.608, 0.913, 30.438], [1.719, 0.88, 27.022], [-1.621, 4.694, 27.721], [-1.698, 4.745, 29.663], [-0.014, 3.768, 30.478], [-0.012, 3.851, 27.039], [3.231, 1.852, 27.758], [3.23, 1.861, 29.756], [4.873, 0.931, 30.395], [4.761, 0.893, 27.069], [1.613, 4.687, 27.718], [1.699, 4.731, 29.681], [3.254, 3.765, 30.335], [3.243, 3.732, 27.129]]}, "superlattice_after_relaxing": {"cell_A": [[6.48, 0.0, 0.0], [-3.24, 5.612, 0.0], [0.0, 0.0, 31.775]], "symbols": ["In", "N", "Ga", "N", "Ga", "N", "Ga", "N", "Ga", "N", "In", "N", "Ga", "N", "Ga", "N", "Ga", "N", "Ga", "N", "Ga", "N", "Ga", "N", "Ga", "N", "Ga", "N", "Ga", "N", "Ga", "N", "In", "N", "Ga", "N", "Ga", "N", "In", "N", "Ga", "N", "Ga", "N", "Ga", "N", "Ga", "N", "In", "N", "Ga", "N", "Ga", "N", "Ga", "N", "Ga", "N", "In", "N", "Ga", "N", "Ga", "N", "Ga", "N", "Ga", "N", "In", "N", "Ga", "N", "Ga", "N", "Ga", "N", "In", "N", "Ga", "N", "In", "N", "Ga", "N", "Ga", "N", "In", "N", "Ga", "N", "Ga", "N", "Ga", "N", "Ga", "N"], "positions_A": [[-0.004, 1.806, 1.274], [-0.001, 1.761, 3.388], [1.623, 0.93, 3.957], [1.735, 0.864, 0.558], [0.001, 1.855, 6.57], [0.002, 1.863, 8.536], [1.642, 0.931, 9.119], [1.628, 0.928, 5.921], [-1.65, 4.69, 1.289], [-1.733, 4.748, 3.231], [-0.001, 3.776, 3.934], [-0.003, 3.844, 0.786], [-1.635, 4.678, 6.571], [-1.634, 4.676, 8.514], [0.002, 3.76, 9.116], [0.001, 3.743, 6.063], [3.238, 1.857, 1.268], [3.24, 1.872, 3.267], [4.856, 0.93, 3.958], [4.738, 0.863, 0.552], [3.241, 1.875, 6.536], [3.242, 1.881, 8.484], [4.842, 0.931, 9.118], [4.853, 0.928, 5.921], [1.645, 4.69, 1.288], [1.732, 4.748, 3.23], [3.239, 3.751, 3.917], [3.237, 3.729, 0.588], [1.637, 4.678, 6.571], [1.638, 4.676, 8.514], [3.242, 3.736, 9.146], [3.241, 3.741, 5.887], [0.002, 1.86, 11.762], [0.002, 1.774, 13.887], [1.653, 0.92, 14.386], [1.724, 0.89, 11.052], [-1.626, 4.69, 11.713], [-1.718, 4.736, 13.662], [0.005, 3.801, 14.43], [0.003, 3.852, 11.07], [3.243, 1.867, 11.744], [3.245, 1.884, 13.718], [4.835, 0.919, 14.395], [4.761, 0.89, 11.05], [1.632, 4.691, 11.713], [1.726, 4.738, 13.663], [3.243, 3.755, 14.373], [3.243, 3.734, 11.099], [0.012, 1.821, 17.037], [0.015, 1.776, 19.143], [1.608, 0.924, 19.75], [1.746, 0.871, 16.323], [-0.006, 1.85, 22.438], [-0.012, 1.855, 24.45], [1.616, 0.918, 25.096], [1.532, 0.875, 21.724], [-1.636, 4.699, 17.056], [-1.714, 4.757, 18.992], [-0.012, 3.771, 19.75], [0.007, 3.855, 16.545], [-1.64, 4.678, 22.44], [-1.647, 4.672, 24.427], [-0.026, 3.743, 25.093], [-0.089, 3.691, 21.884], [3.242, 1.86, 17.052], [3.236, 1.872, 19.06], [4.878, 0.945, 19.716], [4.748, 0.871, 16.339], [3.244, 1.884, 22.424], [3.235, 1.878, 24.558], [4.846, 0.934, 25.14], [4.957, 0.991, 21.648], [1.645, 4.696, 17.075], [1.721, 4.746, 19.023], [3.259, 3.767, 19.671], [3.243, 3.737, 16.374], [1.66, 4.686, 22.47], [1.626, 4.671, 24.596], [3.247, 3.739, 25.161], [3.351, 3.804, 21.607], [0.001, 1.86, 27.775], [-0.003, 1.768, 29.895], [1.645, 0.914, 30.394], [1.705, 0.878, 27.035], [-1.635, 4.686, 27.72], [-1.724, 4.731, 29.667], [-0.005, 3.794, 30.443], [-0.018, 3.842, 27.054], [3.23, 1.859, 27.731], [3.232, 1.875, 29.712], [4.825, 0.912, 30.385], [4.762, 0.891, 27.068], [1.617, 4.682, 27.703], [1.711, 4.727, 29.657], [3.233, 3.747, 30.364], [3.24, 3.733, 27.11]]}, "run_times": ["r²SCAN+rVV10 relaxation of a strained layer in VASP, 2 runs (32 atoms): 1,436 to 1,671 s each on 16 vCPUs (AMD EPYC, Intel Xeon).", "r²SCAN and HSE06 levels of a strained layer in VASP, 2 runs (32 atoms): 3,192 to 3,228 s each on 16 vCPUs (AMD EPYC, Intel Xeon).", "r²SCAN levels of a strained layer, without and with spin–orbit coupling, in VASP, 2 runs (32 atoms): 1,632 to 2,356 s each on 16 vCPUs (AMD EPYC).", "r²SCAN relaxation of the superlattice in VASP, 2 runs (96 atoms): 2,353 to 2,405 s each on 60 vCPUs (Intel Xeon)."]}